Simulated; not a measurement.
{"formula": "Cs2CaMgAs2", "space_group": "P-4m2", "property": "orbital make-up of the electronic states", "method": {"name": "r²SCAN+rVV10, with Löwdin's projections of the states", "program": "our DFT code", "known_error": "In our tests on 61 crystals, our DFT code and VASP agreed within 0.05 eV on a centre and 1 point on a share nine times in ten, but another choice of orbitals often changes a share by 10 to 60% of itself, and typically moves a centre by 0.1 eV, or by 0.3 for an early metal's d and 0.7 for a metal's p."}, "notes": ["Our DFT code projects the states on free atoms' orbitals, made orthogonal by Löwdin's method, and our own script averages over energy, so counts and shares are approximate.", "A shell's centre is the mean energy of the middle 80% of its filled states, over all its element's atoms, and its marks are the means around their 10% and 90% points. Its count includes its share of the bonds, so a formally empty shell has one too.", "Energies are from the valence-band top, and states are counted down to −17 eV. A shell may have gaps between its marks, so its centre is a mean and needn't be a level. Weight in a distant band can pull a mark far out, and the centre too.", "The shares of the highest filled and the lowest empty state are means over any states that are degenerate with them. Those within 0.3 eV can differ, since a flatter band nearby can outweigh that state.", "The empty d shell of Ca is projected on for the shares, and not for the counts.", "The empty d shell of Cs isn't projected on, so the other atoms' shares take in part of that weight.", "The d shell of Ca is wide enough to take in part of the neighbours' states, so its weight in the filled states can be too high.", "These states are calculated without spin–orbit coupling, which would split Cs 5p.", "The remaining notes are on the crystal's structure and ground state.", "The gap in r²SCAN+rVV10 is typically 20 to 30% too narrow, by our tests."], "caution": "Some of these results are doubtful; see the notes after them.", "values": {"filled_shells": {"Cs 5p": {"electrons_per_atom": 6.0, "centre_eV": -9.14, "lower_mark_eV": -9.7, "upper_mark_eV": -8.6}, "As 4s": {"electrons_per_atom": 1.8, "centre_eV": -8.83, "lower_mark_eV": -9.8, "upper_mark_eV": -8.0}, "As 4p": {"electrons_per_atom": 4.9, "centre_eV": -0.69, "lower_mark_eV": -2.0, "upper_mark_eV": -0.1}}, "shares_within_0.3_eV_of_the_valence_band_top_percent": {"As 4p": 84, "Ca 3d": 10, "the rest": 6}, "shares_within_0.3_eV_of_the_conduction_band_bottom_percent": {"As 4s": 6, "As 4p": 6, "Ca 3d": 5, "the rest": 84}, "shares_of_the_highest_filled_state_percent": {"As 4p": 86, "Ca 3d": 8, "the rest": 6}, "shares_of_the_lowest_empty_state_percent": {"As 4s": 12, "As 4p": 3, "Ca 3d": 3, "the rest": 82}}, "structure": {"cell": {"a": 4.871, "c": 8.375}, "sites": [["Cs", "2g", 0, 0.5, 0.3673], ["Ca", "1a", 0, 0, 0], ["Mg", "1b", 0.5, 0.5, 0], ["As", "2g", 0, 0.5, 0.822]], "relaxed_in": "r²SCAN+rVV10", "starting_structure": "a calculated one from the Open Quantum Materials Database"}, "ground_state": {"method": "r²SCAN+rVV10", "program": "our DFT code", "energy_above_hull_meV_per_atom": 15, "magnetic_order": "none"}, "notes_on_the_results": {"notes": ["The highest energy at which Cs 5p holds most of the states is −8.79 eV, with no empty range between that and the next filled states.", "The rest of the states lies in shells that aren't named, such as most elements' outer s, or in no orbital, as between the atoms. At the conduction-band bottom it is so large that the named shells are a poor description. Most metals' empty p shells aren't projected on, so their neighbours' counts and shares take in part of that weight."]}, "run_times": {"this_property": ["Our DFT code, r²SCAN+rVV10 single point with density of states, 2 runs (6 atoms, 75 k-points, 1,008-point k-mesh for the density of states): 17 s each on 16 vCPUs (Intel Xeon).", "Of these, the runs added for the analysis of the shells (methods run: r²SCAN+rVV10) used 4.5 vCPU-minutes.", "Of these, the runs added for the analysis of the band edges (methods run: r²SCAN+rVV10) used 4.5 vCPU-minutes.", "A calculation may also rest on runs that weren't added for it."]}}